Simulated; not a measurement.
{"material": "amorphous SiO₂/largely crystalline HfO₂ with an oxide layer of 75% In and 25% Mg", "family": "dipole layers between amorphous silica and largely crystalline hafnia", "design": {"dopant": "Mg", "codopant": "In", "share": 75}, "added_cations_1e14_per_cm2": {"In": 5.44, "Mg": 1.81}, "method": "Learned potentials made this structure. NEP89 quenched the two films, and PET-MAD relaxed them, and then, with every mass set to 25 u, melted the middle of the stack at 5000 K, held it at 3200 K for 4.5 ps, cooled it to 1400 K in 9 ps and then to 100 K, and relaxed it. r²SCAN at 500 eV (PAW, Γ point, dipole correction) then relaxed it for up to 12 steps, towards 0.12 eV/Å. Atoms tagged 0 stayed where the potentials put them, and those tagged 2 moved as one body. The undoped stacks' and crystalline oxides' values were calculated beforehand in the DFT code, with the same PAW files. A threshold shift is the vacuum step of a blank, which is the same stack with a layer of HfO₂, less this stack's.", "check_against_measurements": "This method missed its check: for six elements, differences between mean shifts were 0.32 V off, where 0.25 was allowed and predicting no change gives 0.44. That supports a large change's direction, and not its size. The other quantities are unchecked. No measured shift was compared for In.", "limits": "There is no silicon channel, gate metal or fixed charge, and the layer was put at the interface by hand. The potentials have no explicit long-range electrostatics. PET-MAD's energies favour large dipoles more than r²SCAN's do, so it probably exaggerates differences between layers. The slab's free faces can set its gap. The melt's height is fixed by an assumed volume for each oxide, which the added thickness mostly repeats.", "note": "This is one small glass. Its step scatters from glass to glass by 0.6 to 1.2 V, depending on the layer, so only the mean of many is a prediction. A state's shares are as the DFT code divides it among the atoms, and another division would give other shares.", "zero_of_the_shifts": "The blank only adds HfO₂ to HfO₂, which should shift nothing, yet its vacuum step lies 0.26 ± 0.05 V from that of the stack with no layer, for an unknown cause. So the zero of these shifts is unsure by about that much, and those from the blank were mostly more negative than the measured ones.", "threshold_shift_of_all_cells_V": {"mean": -0.276, "standard_error": 0.065, "cells": 128, "mean_from_the_stack_with_no_layer": -0.012}, "r2SCAN": {"vacuum_step_hafnia_less_silica_eV": 0.335, "slab_gap_eV": 2.794, "highest_filled_state_shares": {"O": 0.96, "Si": 0.0, "Hf": 0.04, "In": 0.0, "Mg": 0.0}, "lowest_empty_state_shares": {"O": 0.56, "Si": 0.05, "Hf": 0.03, "In": 0.35, "Mg": 0.01}, "threshold_shift_V": -0.882, "largest_force_left_eV_per_angstrom": 1.383, "dopants": {"In": {"effective_coordination_number": 4.51, "oxygen_bond_angstrom": 2.102, "share_of_its_oxygens_on_Si": 0.65, "share_of_its_oxygens_on_Hf": 0.39}, "Mg": {"effective_coordination_number": 4.73, "oxygen_bond_angstrom": 2.022, "share_of_its_oxygens_on_Si": 0.7, "share_of_its_oxygens_on_Hf": 0.6}}, "Si_O_Si_bridges": 41, "oxygens_on_one_Si": 16, "O_O_bonds": 0}, "structure_from_the_learned_potentials": {"cell_angstrom": [10.5, 10.5, 29.0], "elements": "O O Si Si O O O O O Si O O O Si Si Si O O Si O Si O O Si O Si O Si O O O O O O O Si Si O Si O Si Si Si O O O Si Si O Si O O O O Si O O Si O O O O O O Si O O O O O Si O Hf O O O O Hf Hf Hf O O O O O Hf O Hf O Hf O O O O Hf Hf O O Hf O O O Hf Hf Hf O O O O Hf O O Hf O O Hf Hf O O O O O O O O Hf O Hf O O O O Hf O O O Hf Hf O Hf O O Hf O O In Mg O O O Mg O O In In In O In In O O O O", "tags": "0101110001010011111010110011101101100000001000010100000110111011010100112212122211112121211122221212111212221122211211221221111211121221222112121111111111111111111", "positions_angstrom": [[4.548, 9.423, 6.396], [9.798, 3.425, 9.514], [1.286, 8.733, 9.005], [0.311, 2.078, 9.97], [7.09, 2.114, 12.021], [3.516, 1.253, 10.944], [8.358, 1.677, 8.566], [8.595, 7.397, 7.86], [8.01, 4.345, 7.672], [4.666, 6.748, 10.346], [7.079, 8.586, 5.907], [2.038, 7.072, 16.329], [4.397, 6.359, 8.783], [4.321, 5.8, 7.287], [5.159, 8.697, 12.35], [4.564, 3.322, 14.346], [9.112, 8.932, 10.051], [7.763, 6.674, 12.791], [9.88, 3.805, 14.497], [0.946, 1.65, 8.548], [9.389, 7.537, 9.274], [2.76, 8.645, 8.318], [5.864, 1.129, 9.741], [6.291, 3.459, 11.749], [8.089, 6.135, 5.68], [7.242, 4.876, 6.327], [10.018, 0.9, 10.731], [4.497, 2.008, 9.883], [5.097, 7.587, 13.476], [6.336, 0.711, 5.424], [4.503, 8.288, 10.894], [3.837, 5.839, 11.388], [6.229, 2.314, 7.464], [2.094, 1.033, 13.27], [2.404, 4.301, 13.124], [0.662, 1.818, 6.938], [0.393, 9.435, 6.331], [3.767, 2.085, 8.398], [6.037, 2.273, 5.866], [2.039, 2.406, 6.362], [8.977, 3.139, 8.135], [6.831, 1.205, 8.464], [3.499, 0.903, 12.536], [0.237, 0.528, 6.032], [6.647, 10.227, 7.843], [4.456, 2.57, 5.725], [3.451, 2.866, 6.981], [10.15, 9.787, 11.031], [1.895, 8.942, 5.889], [2.501, 5.773, 12.369], [9.952, 2.892, 6.853], [6.951, 3.549, 5.355], [3.434, 4.455, 7.263], [9.718, 8.455, 5.737], [8.378, 7.651, 6.272], [5.099, 3.36, 10.597], [1.193, 2.957, 10.949], [3.227, 8.516, 6.744], [9.89, 9.396, 12.539], [0.219, 5.018, 15.124], [4.3, 10.026, 12.824], [3.613, 6.975, 6.416], [7.459, 4.499, 11.28], [4.556, 1.938, 13.293], [6.135, 9.835, 6.346], [6.288, 6.614, 10.475], [0.512, 7.299, 9.182], [8.905, 6.321, 10.327], [0.296, 9.447, 7.944], [5.799, 5.492, 6.721], [7.55, 6.111, 11.294], [1.174, 9.469, 10.437], [1.562, 0.108, 22.116], [5.397, 8.862, 21.636], [6.61, 7.12, 20.059], [0.193, 0.112, 23.588], [0.427, 5.609, 18.108], [9.399, 1.858, 23.216], [1.561, 7.108, 22.114], [9.399, 8.856, 23.218], [1.584, 0.187, 19.925], [1.289, 1.621, 17.515], [0.012, 0.004, 15.571], [2.721, 4.725, 17.183], [5.442, 7.111, 23.595], [5.907, 5.302, 19.454], [8.254, 0.108, 23.644], [2.213, 5.382, 15.189], [2.674, 1.858, 21.832], [9.921, 5.033, 19.572], [9.242, 8.019, 18.579], [6.689, 9.325, 12.341], [0.194, 7.111, 23.589], [8.253, 3.608, 23.643], [4.146, 8.856, 23.22], [6.81, 7.108, 22.121], [2.443, 6.719, 13.68], [0.146, 5.364, 21.631], [7.766, 1.785, 19.325], [7.922, 1.858, 21.832], [1.298, 8.961, 17.993], [3.113, 2.786, 15.232], [8.101, 7.066, 17.191], [1.561, 3.608, 22.115], [0.041, 9.041, 19.531], [8.253, 7.107, 23.645], [5.442, 0.11, 23.593], [7.922, 5.359, 21.832], [8.518, 3.264, 15.192], [1.697, 1.22, 15.511], [7.924, 8.857, 21.832], [5.442, 3.61, 23.595], [4.146, 5.357, 23.221], [2.753, 10.198, 16.15], [1.22, 3.706, 20.006], [4.146, 1.857, 23.221], [2.275, 6.478, 18.319], [4.06, 9.106, 18.815], [0.147, 8.862, 21.632], [5.396, 5.363, 21.637], [4.095, 6.094, 19.091], [0.193, 3.609, 23.587], [3.001, 3.609, 23.643], [6.623, 8.258, 17.586], [9.492, 0.479, 19.357], [2.846, 10.474, 18.153], [5.593, 2.82, 15.527], [6.811, 0.107, 22.121], [4.284, 4.899, 14.953], [9.354, 3.114, 19.287], [1.262, 6.1, 11.398], [3.002, 0.108, 23.643], [4.115, 3.282, 17.087], [0.146, 1.863, 21.63], [2.675, 8.858, 21.828], [5.67, 4.266, 17.755], [9.398, 5.358, 23.217], [6.81, 3.608, 22.121], [5.395, 1.863, 21.637], [0.537, 1.929, 19.388], [7.212, 5.771, 15.838], [3.0, 7.108, 23.642], [5.896, 8.854, 19.338], [2.674, 5.358, 21.83], [9.851, 3.882, 12.87], [8.82, 1.194, 15.807], [7.125, 3.806, 16.485], [3.94, 1.658, 18.148], [9.193, 7.896, 15.546], [5.648, 4.109, 13.134], [1.208, 2.762, 12.865], [6.751, 0.092, 19.912], [6.748, 3.478, 20.039], [0.638, 8.576, 16.047], [6.447, 0.72, 13.277], [10.346, 4.774, 11.119], [7.667, 1.893, 17.383], [8.39, 8.617, 13.693], [6.005, 5.99, 14.249], [7.661, 10.422, 14.668], [1.269, 7.243, 20.0], [0.306, 2.454, 14.651], [8.082, 5.499, 18.563]]}, "structure_after_r2SCAN": {"cell_angstrom": [10.5, 10.5, 29.0], "elements": "O O Si Si O O O O O Si O O O Si Si Si O O Si O Si O O Si O Si O Si O O O O O O O Si Si O Si O Si Si Si O O O Si Si O Si O O O O Si O O Si O O O O O O Si O O O O O Si O Hf O O O O Hf Hf Hf O O O O O Hf O Hf O Hf O O O O Hf Hf O O Hf O O O Hf Hf Hf O O O O Hf O O Hf O O Hf Hf O O O O O O O O Hf O Hf O O O O Hf O O O Hf Hf O Hf O O Hf O O In Mg O O O Mg O O In In In O In In O O O O", "tags": "0101110001010011111010110011101101100000001000010100000110111011010100112212122211112121211122221212111212221122211211221221111211121221222112121111111111111111111", "positions_angstrom": [[4.548, 9.423, 6.396], [9.819, 3.446, 9.492], [1.286, 8.733, 9.005], [0.311, 2.094, 9.961], [7.084, 2.146, 11.99], [3.48, 1.216, 10.87], [8.358, 1.677, 8.566], [8.595, 7.397, 7.86], [8.01, 4.345, 7.672], [4.944, 6.856, 10.233], [7.079, 8.586, 5.907], [2.088, 7.363, 16.06], [4.397, 6.359, 8.783], [4.321, 5.8, 7.287], [5.144, 8.822, 12.365], [4.36, 3.494, 14.073], [9.106, 8.948, 10.026], [7.687, 6.761, 12.623], [9.941, 3.976, 14.309], [0.946, 1.65, 8.548], [9.387, 7.556, 9.261], [2.76, 8.645, 8.318], [5.858, 1.114, 9.726], [6.294, 3.48, 11.666], [8.089, 6.135, 5.68], [7.242, 4.876, 6.327], [9.993, 0.924, 10.693], [4.49, 1.985, 9.871], [5.162, 7.735, 13.514], [6.336, 0.711, 5.424], [4.706, 8.347, 10.827], [4.43, 5.884, 11.409], [6.229, 2.314, 7.464], [2.032, 1.101, 13.176], [3.06, 4.032, 12.784], [0.662, 1.818, 6.938], [0.393, 9.435, 6.331], [3.767, 2.085, 8.398], [6.037, 2.273, 5.866], [2.039, 2.406, 6.362], [8.977, 3.139, 8.135], [6.831, 1.205, 8.464], [3.439, 0.877, 12.46], [0.237, 0.528, 6.032], [6.647, 10.227, 7.843], [4.456, 2.57, 5.725], [3.451, 2.866, 6.981], [10.144, 9.826, 11.0], [1.895, 8.942, 5.889], [2.973, 5.561, 12.102], [9.952, 2.892, 6.853], [6.951, 3.549, 5.355], [3.434, 4.455, 7.263], [9.718, 8.455, 5.737], [8.378, 7.651, 6.272], [5.079, 3.345, 10.543], [1.251, 2.944, 10.887], [3.227, 8.516, 6.744], [9.886, 9.428, 12.496], [0.345, 5.083, 15.038], [4.023, 9.929, 12.757], [3.613, 6.975, 6.416], [7.39, 4.542, 11.112], [4.497, 1.898, 13.226], [6.135, 9.835, 6.346], [6.567, 6.783, 10.124], [0.512, 7.299, 9.182], [9.047, 6.296, 10.307], [0.296, 9.447, 7.944], [5.799, 5.492, 6.721], [7.606, 6.126, 11.154], [1.166, 9.483, 10.422], [1.779, 0.337, 21.893], [5.614, 9.091, 21.414], [6.846, 7.346, 19.848], [0.41, 0.34, 23.366], [0.663, 5.917, 17.902], [9.616, 2.086, 22.993], [1.778, 7.337, 21.892], [9.616, 9.085, 22.996], [1.759, 0.378, 19.71], [1.444, 1.813, 17.341], [0.133, 0.1, 15.574], [2.916, 5.07, 17.068], [5.659, 7.34, 23.372], [6.088, 5.541, 19.25], [8.471, 0.336, 23.421], [2.278, 5.638, 15.158], [2.891, 2.087, 21.609], [10.199, 5.237, 19.352], [9.698, 8.431, 17.851], [6.584, 9.623, 12.446], [0.411, 7.34, 23.366], [8.47, 3.837, 23.42], [4.363, 9.085, 22.997], [7.027, 7.337, 21.898], [2.496, 6.482, 13.319], [0.363, 5.592, 21.409], [7.965, 2.029, 19.119], [8.139, 2.087, 21.61], [1.706, 9.129, 17.834], [2.964, 3.057, 15.103], [8.172, 7.214, 16.965], [1.778, 3.837, 21.892], [0.31, 9.307, 19.29], [8.47, 7.336, 23.423], [5.659, 0.339, 23.37], [8.14, 5.588, 21.609], [8.503, 3.511, 14.873], [1.78, 1.31, 15.364], [8.141, 9.086, 21.61], [5.659, 3.839, 23.372], [4.363, 5.586, 22.998], [3.18, 10.644, 16.005], [1.422, 3.935, 19.774], [4.364, 2.086, 22.999], [2.499, 6.882, 18.127], [4.28, 9.406, 18.652], [0.364, 9.091, 21.409], [5.613, 5.592, 21.415], [4.311, 6.459, 18.898], [0.41, 3.838, 23.364], [3.218, 3.838, 23.42], [6.798, 8.481, 17.434], [9.691, 0.684, 19.168], [3.11, 10.787, 17.972], [5.48, 2.916, 15.289], [7.028, 0.336, 21.898], [4.295, 5.06, 14.813], [9.569, 3.333, 19.006], [1.964, 5.702, 10.862], [3.219, 0.336, 23.421], [4.192, 3.52, 16.891], [0.363, 2.092, 21.407], [2.892, 9.087, 21.606], [5.77, 4.462, 17.568], [9.615, 5.587, 22.994], [7.027, 3.837, 21.898], [5.612, 2.092, 21.414], [0.716, 2.149, 19.207], [7.232, 5.91, 15.712], [3.218, 7.336, 23.419], [6.083, 9.086, 19.19], [2.891, 5.587, 21.608], [10.115, 4.197, 12.698], [9.03, 1.442, 15.63], [7.125, 3.915, 16.219], [4.096, 2.015, 18.132], [9.142, 7.929, 15.233], [5.686, 4.134, 13.041], [1.339, 2.874, 12.796], [6.97, 0.318, 19.685], [6.981, 3.723, 19.808], [0.391, 8.633, 16.175], [6.392, 1.033, 13.537], [10.66, 4.925, 10.881], [7.823, 2.151, 17.166], [8.267, 8.811, 13.567], [6.048, 6.04, 14.078], [7.785, 10.639, 14.656], [1.408, 7.474, 19.792], [0.232, 2.528, 14.485], [8.333, 5.805, 18.427]]}, "run_times": ["melt and quench of 2 cells with the learned potential PET-MAD, 64 runs (163 atoms): 2,043 to 5,865 s each on 4 vCPUs (AMD EPYC, Intel Xeon).", "r²SCAN relaxation, 128 runs (163 atoms): 87 to 713 s each on 16 vCPUs (AMD EPYC, Intel Xeon).", "HSE06 single point, 4 runs (163 atoms): 634 to 851 s each on 16 vCPUs (AMD EPYC, Intel Xeon)."]}